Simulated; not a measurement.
{"film": "amorphous In–Ga–Zn oxide (In:Ga:Zn = 1:2:1)", "defect": "an oxygen vacancy", "method": "Plane-wave PAW DFT in VASP 6.6.1, with the potentials In_d, Ga_d_GW, Zn, O and H, at 450 eV, in a periodic amorphous cell of about 72 metal atoms, made self-consistent at the one k-point (¼, ¼, ¼). Each run begins with a rough one in PBEsol, which in a charged cell gives a BRMIX warning, as it starts from neutral atoms. Every run is a single point at a structure that r²SCAN relaxed in our DFT code, in a cell that a learned potential had quenched. A defect's structure is a minimum from a search about one site. It needn't be the lowest there, nor its charge the stable one. The cell has one defect for about 100 O, and a uniform background cancels any charge. Its O are matched to the perfect film's by the least movement, which also names any vacant site, and a distance from the defect is from the nearest of that site and its H. The O K edge is the absorption of X-rays by one O's 1s electron, in the dipole approximation, as the mean of three polarisations. The cell is made self-consistent, without spin, with a whole 1s electron or half of one taken from that O and from the cell, in the meta-GGA r²SCAN or LAK. With that density held, the empty levels are found at four special k-points. A line's energy is its level, plus the cost in total energy of the whole hole in the same functional, plus one constant for each method, which puts crystalline ZnO's highest peak at 537.6 eV, the median of seven published spectra, which span 1.1 eV. Lines are Gaussians, 1 eV wide at half height, and there are no vibrations or excitations of a second electron. Everything is for 528 to 548 eV. The edge is where the cross-section first reaches 0.25 Mb, the mean energy is weighted by it, and a peak is a maximum that stands out by 3% of the highest. An initial-state shift is the depth of r²SCAN's 1s level with no hole, less the mean in the perfect cell. For that, the levels of the half of the atoms that lie furthest from the defect are aligned with the perfect cell's. The O is the hydroxyl's, or at a vacancy the one within 4 Å whose level the vacancy changes most, up or down. It's compared with the O at the same site of the perfect film. A film's spectrum would be the mean over all its O. In, Ga and Zn count as bonded to O within 2.65, 2.35 and 2.5 Å, and to H within 2.45, 2.2 and 2.25, and H to O within 1.3.", "film's_making": "The film is modelled by 8 cubic, periodic and stoichiometric cells of 171 atoms, with no surface and no hydrogen of their own. A learned potential cooled each from a melt, at 10 K/ps from 1,900 to 700 K, at no pressure. r²SCAN relaxed the cells to zero pressure, though a cube keeps a shear stress of about 1 GPa, and aged them: it put a vacancy (neutral, and +2) or a proton at each O, or a hydride beside each metal atom, relaxed, undid that and relaxed again, and kept any form that was over 0.04 eV lower with no O–O or metal–metal bond. A wider search can still find lower ones. A sputtered or ALD film isn't made so, and its structure may differ.", "known_errors": "At three sites in r²SCAN with a whole hole, a 3×3×3 mesh in place of the four k-points changed the cross-section by 1% on average, and moved the edge and peaks by at most 0.1 eV, though a faint peak can come or go. No larger cell was tried, and no second code has repeated a spectrum.", "lab_check": "Six measured peaks of crystalline β-Ga₂O₃, In₂O₃ and Mg(OH)₂ were compared with our nearest ones. On the scale that we had fixed beforehand, from the highest peaks of ZnO and MgO, r²SCAN's with a whole hole were 1.0 eV off on average, or 30% of the peaks' spacing, which misses our bar of 15%. That matched different peaks of MgO, so after seeing the spectra we set the scale here on ZnO alone. On it the miss is 0.5 eV (15%) with a whole hole in either functional, which is no fresh test. Half a hole does as well on the oxides, but gives no separate first peak in the hydroxide. The heights weren't checked, and we found no measured spectrum of a film like these or of a defect.", "series": "O K edges: oxygen vacancies in amorphous In–Ga–Zn oxide (In:Ga:Zn = 1:2:1)", "cell": {"name": "cell 4, site 90", "atoms_with_no_defect": "In18 Ga36 Zn18 O99", "side_Å": 12.97, "film's_density_g/cm³": 5.66}, "charge": "0", "metals_about_the_vacant_site_in_the_perfect_film": "GaZn3", "atoms_within_4_Å_of_the_defect_or_described_below,_by_their_numbers_in_this_cell,_xyz_in_Å": "the vacant site: 0.00 0.00 0.00; Zn 59: 0.51 -1.04 -0.96; Zn 61: -0.60 1.40 -0.32; Zn 67: 0.97 0.15 1.25; O 92: -1.19 -1.99 -0.64; O 74: -2.14 0.69 1.08; Ga 44: -2.48 -1.07 0.35; O 144: -1.39 1.18 -2.09; O 73: 0.90 -1.71 2.21; O 156: 0.32 1.33 2.67; O 132: 1.34 -0.55 -2.67; O 118: 1.33 -2.87 -0.04; O 121: 2.93 -0.34 1.30; O 72: -1.08 3.25 0.19; In 3: -0.41 -3.19 1.28; O 142: -2.12 -2.11 1.88; O 166: -3.44 -0.24 -1.06; Ga 23: 2.65 -2.17 1.21; In 9: -0.10 0.65 -3.60; In 6: -1.65 1.13 3.15; O 88: 1.88 3.41 -0.61; O 107: -1.40 -1.17 -3.54", "O": "atom 92", "is": "the most changed O within 4 Å", "neighbours_(and_how_many_O_each_metal_has)": "Ga at 1.87 Å (5 O), Zn at 1.97 Å (3 O), Zn at 2.04 Å (4 O), In at 2.40 Å (6 O)", "from_the_defect_Å": 2.4, "in_the_perfect_film": "Ga at 1.92 Å (5 O), Zn at 1.92 Å (4 O), Zn at 1.95 Å (4 O), In at 2.41 Å (6 O)", "moved_from_there_Å": 0.27, "initial-state_shift_in_r²SCAN_eV": -0.37, "of_which_the_change_from_the_perfect_film_eV": 0.5, "absorption_in_the_perfect_film": {"cross-section_in_Mb_at_every_0.5_eV_from_528_eV": {"r²SCAN, whole hole": "0.00 0.00 0.00 0.00 0.00 0.01 0.04 0.09 0.17 0.33 0.56 0.77 0.85 0.92 0.99 0.88 0.75 0.67 0.57 0.53 0.63 0.73 0.71 0.60 0.54 0.63 0.82 0.89 0.77 0.62 0.48 0.37 0.36 0.39 0.39 0.37 0.38 0.41 0.41 0.40 0.39", "r²SCAN, half a hole": "0.00 0.00 0.00 0.01 0.02 0.04 0.07 0.12 0.21 0.36 0.53 0.65 0.74 0.91 0.99 0.89 0.87 0.79 0.67 0.65 0.76 0.85 0.79 0.65 0.62 0.72 0.88 0.98 0.98 0.86 0.64 0.52 0.52 0.51 0.46 0.44 0.47 0.49 0.49 0.47 0.47", "LAK, whole hole": "0.00 0.00 0.00 0.00 0.01 0.02 0.05 0.10 0.19 0.36 0.59 0.74 0.82 0.92 0.99 0.84 0.70 0.62 0.53 0.51 0.60 0.70 0.67 0.56 0.51 0.60 0.76 0.83 0.74 0.60 0.48 0.38 0.37 0.40 0.38 0.36 0.38 0.41 0.41 0.40 0.39"}, "peaks_in_eV_(and_Mb)": {"r²SCAN, whole hole": "535.0 (0.99), 538.7 (0.74), 541.4 (0.89)", "r²SCAN, half a hole": "534.9 (1.00), 538.5 (0.85), 541.8 (0.99)", "LAK, whole hole": "534.9 (0.99), 538.6 (0.71), 541.4 (0.84), 544.5 (0.40)"}, "edge_eV": {"r²SCAN, whole hole": 532.3, "r²SCAN, half a hole": 532.14, "LAK, whole hole": 532.23}, "mean_energy_eV": {"r²SCAN, whole hole": 539.12, "r²SCAN, half a hole": 539.44, "LAK, whole hole": 539.11}}, "absorption_with_the_defect": {"cross-section_in_Mb_at_every_0.5_eV_from_528_eV": {"r²SCAN, whole hole": "0.00 0.00 0.00 0.00 0.00 0.01 0.03 0.08 0.16 0.29 0.50 0.76 1.02 1.28 1.25 1.01 0.76 0.65 0.62 0.59 0.62 0.71 0.77 0.72 0.57 0.44 0.40 0.42 0.47 0.55 0.55 0.45 0.37 0.33 0.33 0.34 0.33 0.36 0.40 0.43 0.45", "r²SCAN, half a hole": "0.00 0.00 0.00 0.00 0.02 0.04 0.07 0.12 0.20 0.32 0.46 0.63 0.90 1.18 1.28 1.15 0.95 0.87 0.79 0.72 0.77 0.91 0.99 0.89 0.68 0.54 0.50 0.52 0.61 0.69 0.65 0.53 0.45 0.42 0.41 0.39 0.40 0.43 0.45 0.49 0.53", "LAK, whole hole": "0.00 0.00 0.00 0.00 0.00 0.01 0.04 0.08 0.17 0.31 0.54 0.76 1.03 1.28 1.20 0.95 0.70 0.61 0.59 0.56 0.58 0.67 0.75 0.70 0.55 0.42 0.39 0.41 0.45 0.51 0.52 0.45 0.38 0.33 0.32 0.33 0.33 0.35 0.40 0.42 0.44"}, "peaks_in_eV_(and_Mb)": {"r²SCAN, whole hole": "534.7 (1.31), 539.0 (0.77), 542.7 (0.56)", "r²SCAN, half a hole": "535.0 (1.28), 539.0 (0.99), 542.6 (0.70)", "LAK, whole hole": "534.6 (1.29), 539.0 (0.75), 542.8 (0.53)"}, "edge_eV": {"r²SCAN, whole hole": 532.36, "r²SCAN, half a hole": 532.24, "LAK, whole hole": 532.33}, "mean_energy_eV": {"r²SCAN, whole hole": 538.75, "r²SCAN, half a hole": 539.0, "LAK, whole hole": 538.73}}, "change_from_the_perfect_film_eV": {"edge": {"r²SCAN, whole hole": 0.07, "r²SCAN, half a hole": 0.1, "LAK, whole hole": 0.1}, "mean energy": {"r²SCAN, whole hole": -0.37, "r²SCAN, half a hole": -0.44, "LAK, whole hole": -0.38}}, "run_times": ["r²SCAN ground state, with core levels and field gradients, in VASP, 2 runs (170 to 171 atoms): 1,137 to 1,310 s each on 16 vCPUs (AMD EPYC).", "r²SCAN single point with a core hole, and its absorption at that density, in VASP, 2 runs (170 to 171 atoms): 2,197 to 2,954 s each on 16 vCPUs (AMD EPYC, Intel Xeon).", "r²SCAN single point with half a core hole, and its absorption at that density, in VASP, 2 runs (170 to 171 atoms): 1,759 to 2,909 s each on 16 vCPUs (AMD EPYC, Intel Xeon).", "LAK single point with a core hole, and its absorption at that density, in VASP, 2 runs (170 to 171 atoms): 2,408 to 3,081 s each on 16 vCPUs (AMD EPYC).", "LAK ground state, with core levels and field gradients, in VASP, 2 runs (170 to 171 atoms): 567 to 852 s each on 16 vCPUs (Intel Xeon)."]}